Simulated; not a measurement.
{"formula": "CaCu5", "space_group": "R32", "property": "electric field gradients and quadrupole couplings", "method": {"name": "r²SCAN", "program": "dft", "known_error": "In our tests on 74 crystals, 83 quadrupole couplings of various elements lay typically 10% from the measured ones, and within 25% four times in five, though small ones can be far off."}, "notes": ["The gradients are for atoms at rest. Vzz is the tensor's principal value of largest size. A coupling is the size of eQVzz/h, for the isotope's tabulated quadrupole moment Q (Stone, IAEA, INDC(NDS)-0833, 2021). A site's number counts its element's sites in the structure's order."], "caution": "Some of these results are doubtful; see the notes after them.", "values": {"sites": {"Ca": {"Vzz_1e21_V_per_m2": 0.53, "asymmetry": 0.0, "isotope": "43Ca", "quadrupole_coupling_size_MHz": 0.518, "highest_NQR_line_MHz": 0.111}, "Cu1": {"Vzz_1e21_V_per_m2": -4.58, "asymmetry": 0.0, "Vzz_axis": "along c", "isotope": "63Cu", "quadrupole_coupling_size_MHz": 24.4, "highest_NQR_line_MHz": 12.2}, "Cu2": {"Vzz_1e21_V_per_m2": 4.07, "asymmetry": 0.06, "Vzz_axis": "at 72° to its shortest bond (to Cu)", "isotope": "63Cu", "quadrupole_coupling_size_MHz": 21.6, "highest_NQR_line_MHz": 10.8}}}, "structure": {"cell": {"a": 4.762, "c": 12.947}, "sites": [["Ca", "3a", 0, 0, 0], ["Cu", "6c", 0, 0, 0.3179], ["Cu", "9e", 0.2954, 0, 0.5]], "relaxed_in": "r²SCAN", "starting_structure": "a guess, made by putting other elements into a known structure and scaling its cell"}, "ground_state": {"method": "r²SCAN", "program": "dft", "energy_above_hull_meV_per_atom": 265, "magnetic_order": "none"}, "notes_on_the_results": {"notes": ["By Löwdin's projections, Cu1's d orbitals hold 9.79 electrons, and dxy + dx²−y² − (dxz + dyz)/2 − dz² is 0.00, with z along the axis of Vzz; Cu2's d orbitals hold 9.78 electrons, and dxy + dx²−y² − (dxz + dyz)/2 − dz² is 0.00, with z along the axis of Vzz. These counts move charge from anions to cations, so they compare only between sites with like neighbours, and to about 0.03 electron. A positive imbalance makes Vzz more positive, but uneven p orbitals, which aren't counted, often outweigh it.", "At Ca, a coarser mesh of k-points may change the gradient by up to a quarter, or by 0.04 × 10²¹ V/m² where it is small.", "The remaining notes are on the crystal's structure and ground state.", "The crystal lies 265 meV per atom above another structure of this formula, one from the Materials Project in space group P6/mmm."]}, "run_times": {"this_property": ["r²SCAN single point with electric field gradients (6 atoms, 17×17×17 k-mesh): 11 s on 16 vCPUs (AMD EPYC).", "r²SCAN single point with electric field gradients (6 atoms, 2,646 k-points): 64 s on 4 vCPUs (Intel Xeon).", "r²SCAN single point (6 atoms, 11×11×11 k-mesh): 38 s on 4 vCPUs (Intel Xeon).", "Together these used 9.7 vCPU-minutes."]}}